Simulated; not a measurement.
{"formula": "SrZrSi2O7", "space_group": "C2", "property": "Pockels effect", "method": {"name": "r²SCAN perturbation theory for χ⁽²⁾, the Raman tensors, the Born charges and the vibrations at Γ, in a clamped cell at 0 K and at low optical frequency", "program": "The DFT code, with our own scripts for combining those by Veithen, Gonze and Ghosez's formula", "known_error": "In our tests on ten bulk crystals with gaps over 1.5 eV in r²SCAN, a main entry was typically 16% from the measured one and 0.6 to 1.3 times it, but three or four times off against films of AlN and GaN, and other entries were rougher."}, "notes": ["r is in Voigt's notation, with x along a, y along b and z normal to both. Symmetry gives the entries that aren't listed, and all change sign in the inverted crystal.", "Each largest value is over all polarisations of the light and directions of the field. The field's sense, which isn't given, is the one that makes r positive, and its parts' signs follow that.", "A field E changes the refractive index n by −n³rE/2.", "The electrons' and the ions' parts are given for the six largest entries only.", "The remaining notes are on the crystal's structure and ground state.", "The gap in r²SCAN is typically 20 to 30% too narrow, by our tests."], "caution": "The crystal's structure or ground state is in some doubt; see the notes after the results.", "structure": {"cell": {"a": 7.035, "b": 8.757, "c": 4.685, "beta": 100.1}, "sites": [["Sr", "2a", 0, 0, 0], ["Zr", "2a", 0, 0.5996, 0], ["Si", "4c", 0.2095, 0.2761, 0.4257], ["O", "2b", 0, 0.2129, 0.5], ["O", "4c", 0.1364, 0.7808, 0.277], ["O", "4c", 0.1757, 0.4363, 0.2463], ["O", "4c", 0.223, 0.644, 0.7803]], "relaxed_in": "r²SCAN", "starting_structure": "a calculated one from the Alexandria database"}, "values": {"largest_r_pm_per_V": 3.44, "largest_n3r_pm_per_V": 19.2, "largest_n3r_over_the_permittivity_along_the_field_pm_per_V": 1.39, "of_the_largest_r": {"light_polarised": "at θ = 44° from z and φ = 102° from x", "field": "at θ = 53° from z and φ = 170° from x", "electrons_part_pm_per_V": 0.72, "ions_part_pm_per_V": 2.73, "clamped_permittivity_along_the_field": 15.5, "vibrations_that_give_most": [{"frequency_cm-1": 57, "part_pm_per_V": 1.33, "kinetic_energy": "69% on Sr, 15% on Zr and 13% on O"}, {"frequency_cm-1": 273, "part_pm_per_V": 0.77, "kinetic_energy": "47% on Zr and 45% on O"}]}, "of_the_largest_n3r_over_the_permittivity": {"light_polarised": "at θ = 35° from z and φ = 180° from x", "field": "along b", "refractive_index": 1.763, "r_pm_per_V": 2.31, "electrons_part_pm_per_V": 0.81, "ions_part_pm_per_V": 1.5, "clamped_permittivity_along_the_field": 9.13, "vibrations_that_give_most": [{"frequency_cm-1": 145, "part_pm_per_V": 0.59, "kinetic_energy": "46% on O and 37% on Sr"}, {"frequency_cm-1": 877, "part_pm_per_V": 0.57, "kinetic_energy": "62% on O and 38% on Si"}]}, "r_pm_per_V": {"r41": 2.76, "r43": -1.95, "r32": -1.62, "r22": 1.28, "r52": 1.05, "r63": 0.87, "r12": -0.71, "r61": -0.06}, "electrons_parts_pm_per_V": {"r41": 0.59, "r43": -0.31, "r32": -0.33, "r22": 0.67, "r52": 0.58, "r63": 0.56}, "ions_parts_pm_per_V": {"r41": 2.17, "r43": -1.64, "r32": -1.3, "r22": 0.6, "r52": 0.47, "r63": 0.31}, "refractive_indices_for_light_polarised": {"at θ = 16° from z and φ = 180° from x": 1.758, "along b": 1.792, "at θ = 74° from z and φ = 0° from x": 1.806}}, "ground_state": {"method": "r²SCAN", "program": "dft", "energy_above_hull_meV_per_atom": 30, "magnetic_order": "none"}, "notes_on_the_results": {"notes": ["The electrons' response keeps r²SCAN's own gap, which is about 5.3 eV on its k-mesh, though a mesh can miss the band edges. The cell is clamped, as above its acoustic resonances, so the part that a piezoelectric strain adds is left out.", "The product n³r is largest for about the same light and field as r.", "The remaining notes are on the crystal's structure and ground state.", "Another structure of this formula, a measured one (COD 2009819) in space group P2_1/c, lies 21 meV per atom below the crystal."]}, "run_times": {"this_property": ["r²SCAN DFPT Raman tensors and χ⁽²⁾ with their ground state (11 atoms, 36 k-points, further k-points of its own for the field's response): 56 s on 16 vCPUs (Intel Xeon).", "r²SCAN DFPT Γ-point phonons, permittivity and Born charges with their ground state (11 atoms, 75 k-points, further k-points of its own for the field's response): 40 s on 16 vCPUs (Intel Xeon).", "Together these used 26 vCPU-minutes."]}}